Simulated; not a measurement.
{"formula": "RbLiMnTe2", "space_group": "I-4m2", "property": "relaxed structure and formation energy", "method": {"name": "r²SCAN+rVV10", "program": "dft"}, "notes": ["A learned potential took the relaxation's first steps, and DFT finished it. No distortion of lower symmetry was looked for, except any that an order of spins or orbitals brings, so the crystal may be unstable against one.", "The values with spin–orbit coupling rest on a further run, with no atom moved and the spins started along c. All the others leave it out.", "The hull is built from a list of measured and predicted phases of these elements, in the same method. Most of those were relaxed by a learned potential and then loosely by DFT, which in a few left the potential's cell as it was.", "In our tests the cohesive energies of 22 transition metals missed by 0.4 eV per atom on average, and a compound carries its elements' errors in proportion.", "Our list of phases has no other structure of this formula, so none was compared.", "Its gap is called direct or indirect in the zone of the magnetic cell, which is twice as large as the crystal's primitive cell and folds its bands.", "Without a U, the gap in r²SCAN+rVV10 of a compound with moments on an open d shell can be several times too narrow.", "r²SCAN+rVV10 can choose the wrong magnetic order, or give one to a crystal that really has none."], "structure": {"cell": {"a": 4.481, "c": 14.982}, "sites": [["Rb", "2a", 0, 0, 0], ["Li", "2c", 0, 0.5, 0.25], ["Mn", "2d", 0, 0.5, 0.75], ["Te", "4e", 0, 0, 0.3563]], "relaxed_in": "r²SCAN+rVV10", "before_relaxation": {"source": "a calculated one, made by putting other elements into a structure from the Materials Project or the Crystallography Open Database and relaxing it with the learned potential PET-OMat", "space_group": "I-4m2", "cell": {"a": 4.581, "c": 15.078}, "sites": [["Rb", "2a", 0, 0, 0], ["Li", "2c", 0, 0.5, 0.25], ["Mn", "2d", 0, 0.5, 0.75], ["Te", "4e", 0, 0, 0.354]]}}, "values": {"formation_energy_eV_per_atom": -1.059, "energy_above_hull_meV_per_atom": 0, "cohesive_energy_eV_per_atom": 3.24, "band_gap_eV": 2.02, "gap_is_direct": false, "least_direct_gap_eV": 2.28, "density_g_per_cm3": 4.44, "volume_Å3_per_atom": 30.08, "magnetic_order": "antiferromagnetic", "kind_of_order_is_decided_in_this_method": true, "net_moment_μB_per_formula_unit": 0.0, "formation_energy_with_spin_orbit_eV_per_atom": -1.052, "band_gap_with_spin_orbit_eV": 1.98, "dimensions_of_bonding": 3, "is_polar": false, "nearest_neighbours_Å": {"Li–Te": 2.75, "Mn–Te": 2.75, "Rb–Te": 3.83}, "neighbours": {"Rb": "8 Te at 3.83 Å [RbTe₈ cube]", "Li": "4 Te at 2.75 Å and 4 Mn at 3.17 Å [LiTe₄ tetrahedron]", "Mn": "4 Te at 2.75 Å and 4 Li at 3.17 Å [MnTe₄ tetrahedron]", "Te": "2 Li at 2.75 Å, 2 Mn at 2.75 Å and 4 Rb at 3.83 Å"}, "lowest_mixture_of_other_formulas": [{"formula": "Rb2Mn3Te4", "space_group": "Ibam", "share_of_atoms": 0.45, "formation_energy_eV_per_atom": -0.913, "structure_is_from": "the Materials Project"}, {"formula": "Li2Te", "space_group": "Fm-3m", "share_of_atoms": 0.3, "formation_energy_eV_per_atom": -1.178, "structure_is_from": "the Materials Project"}, {"formula": "Rb2MnTe2", "space_group": "Ibam", "share_of_atoms": 0.25, "formation_energy_eV_per_atom": -1.079, "structure_is_from": "the Materials Project"}], "energy_above_that_mixture_meV_per_atom": -25}, "notes_on_the_results": {"notes": ["Through its 4 Te, Li shares edges with 4 Mn, and corners with 4 Li (Li–Te–Li 109°). Through its 4 Te, Mn shares edges with 4 Li, and corners with 4 Mn (Mn–Te–Mn 109°). That count leaves out Rb.", "The formation energy is relative to bcc Rb, bcc Li, antiferromagnetic δ-Mn (lower in r²SCAN+rVV10 than its usual form) and trigonal Te.", "The relaxed crystal is itself among the listed phases, one from Alexandria."], "on_the_method": {"known_error": "On compounds with a large volume per atom in our tests, it missed measured formation enthalpies by 0.06 eV per atom and volumes by 1.7% on average. Its competing phases and elements may have used any of our builds. Put on one zero, their energies agreed within 0.13 meV per atom in nine of ten, but about one magnetic run in fifty ended in another state."}}, "run_times": {"relaxation_and_ground_state": ["The learned potential PET-OMat, first guess at the structure, which DFT may not use (5 atoms): 14 s on 4 vCPUs (AMD EPYC).", "r²SCAN+rVV10 single point, 7 runs (spin-polarised): from 5 s (5 atoms, 64 k-points, light settings) to 13 s (10 atoms, 18 k-points, light settings) on 4 vCPUs, summing to 52 s.", "r²SCAN+rVV10 single point, 2 runs (spin-polarised): 6 s (5 atoms, 243 k-points) and 10 s (10 atoms, 144 k-points) on 16 vCPUs (AMD EPYC).", "r²SCAN+rVV10 relaxation, 2 runs (spin-polarised, 5 steps): 19 s (10 atoms, 36 k-points) and 21 s (5 atoms, 75 k-points) on 4 vCPUs (Intel Xeon).", "r²SCAN+rVV10 single point with band energies, 4 runs (10 atoms, spin-polarised): from 22 s (3×3×3 k-mesh, bands at 14 k-points) to 1.7 min (144 k-points, bands at 64 k-points) on 4 vCPUs, summing to 3.2 min.", "r²SCAN+rVV10+SOC single point with band energies (10 atoms, 3×3×3 k-mesh, bands at 14 k-points): 43 s on 4 vCPUs (Intel Xeon Platinum 8488C).", "Together these used 27 vCPU-minutes."]}}